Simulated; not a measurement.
{"formula": "LiAsF6·H2O", "space_group": "Imma", "property": "effective masses", "method": {"name": "r²SCAN without spin–orbit coupling or phonons, as the bare bands' conductivity masses, averaged over each edge's carriers at 300 K", "program": "The DFT code and BoltzTraP2 26.3.1", "known_error": "We have no test on bands as narrow as its holes', whose masses depend strongly on the functional, and whose real carriers often hop as small polarons, while in our tests the electrons' masses of 12 semiconductors were 8% off HSE06's."}, "notes": ["A carrier's mass is the harmonic mean over directions.", "The distance to the next band is the least at one k-point, among the states within 0.1 eV of the edge.", "Values are capped at 50 mₑ. A heavier mass is only rough, and the interpolation's noise can make it far too light.", "The remaining notes are on the crystal's structure and ground state.", "The gap of a halide in r²SCAN is typically 25 to 35% too narrow, by our tests."], "structure": {"cell": {"a": 7.406, "b": 10.491, "c": 6.13}, "sites": [["Li", "4c", 0.25, 0.25, 0.25], ["H", "8h", 0, 0.1766, 0.5142], ["As", "4a", 0, 0, 0], ["O", "4e", 0, 0.25, 0.418], ["F", "8h", 0, 0.0293, 0.7221], ["F", "16j", 0.1663, 0.1157, 0.035]], "relaxed_in": "r²SCAN", "starting_structure": "a measured one from the Crystallography Open Database"}, "values": {"electron_mass_mₑ": 1.0, "electron_masses_by_direction_mₑ": {"along c": 0.95, "along b": 1.0, "along a": 1.0}, "electron_density_of_states_mass_mₑ": 0.97, "effective_density_of_conduction_states_at_300_K_per_cm3": 2.4e+19, "conduction_bottom_at": "Γ", "distance_to_the_next_conduction_band_eV": 0.87, "hole_mass_mₑ": 8.3, "hole_masses_by_direction_mₑ": {"along a": 3.0, "along b": "over 50", "along c": "over 50"}, "hole_density_of_states_mass_mₑ": 12, "effective_density_of_valence_states_at_300_K_per_cm3": 1e+21, "valence_top_at": "Γ", "distance_to_the_next_valence_band_eV": 0.03}, "ground_state": {"method": "r²SCAN", "program": "dft", "energy_above_hull_meV_per_atom": 0, "magnetic_order": "none"}, "notes_on_the_results": {"notes": ["Holes, whose edge lies at Γ: 2.95 mₑ along a, 61 along b and 160 along c, with a harmonic mean of 8.29. Their density-of-states mass, with all bands and valleys, is 11.8 mₑ. At the edge's own wavevector, the next band lies 0.16 eV lower. Among the states within 0.1 eV of the edge, that vertical distance falls to about 0.03 eV."]}, "run_times": {"this_property": ["r²SCAN single point with band energies, 3 runs (22 atoms, 45 k-points): from 10 s (bands at 48 k-points) to 41 s (bands at 320 k-points) on 4 vCPUs, summing to 88 s.", "r²SCAN single point with band energies, 2 runs (22 atoms, 45 k-points): 5 s (bands at 68 k-points) and 17 s (bands at 257 k-points) on 16 vCPUs.", "BoltzTraP2, band interpolation and Boltzmann transport (22 atoms, 3 bands, 345 irreducible k-points): 4 s on 4 vCPUs (Intel Xeon).", "Together these used 12 vCPU-minutes."]}}